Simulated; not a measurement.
{"formula": "ZnBeSi2N4", "space_group": "I-4", "property": "point defect", "of": {"defect": "Al on Si's site", "site": ["Si", "2d", 0, 0.5, 0.75]}, "method": {"name": "HSE06 supercell at one k-point, with the atoms held where r²SCAN left them after a search in PBEsol, and corrected for its size", "program": "VASP 6.6.1, with our DFT code for the band gap and the permittivities, and pydefect 0.10.1 for the correction", "known_error": "Only two deep acceptors' levels were checked, which were 0.06 and 0.13 eV deeper than measured; it binds localised holes less deeply than our study in r²SCAN, by up to 2 eV in the widest gaps."}, "notes": ["Only the nearest neighbours are listed, so longer bonds may be left out.", "The remaining notes are on the crystal's structure and ground state.", "The gap in r²SCAN is typically 20 to 30% too narrow, by our tests."], "caution": "Some of these results are doubtful; see the notes after them.", "values": {"host_band_gap_eV": 4.79, "stable_charges": [0, -1], "further_charges_may_be_stable": true, "transition_levels": [{"charges": "0/-1", "above_valence_band_eV": 0.65, "below_conduction_band_eV": 4.13}]}, "structure": {"cell": {"a": 4.24, "c": 8.256}, "sites": [["Zn", "2a", 0, 0, 0], ["Be", "2c", 0, 0.5, 0.25], ["Si", "2b", 0, 0, 0.5], ["Si", "2d", 0, 0.5, 0.75], ["N", "8g", 0.219, 0.2311, 0.6336]], "relaxed_in": "r²SCAN", "starting_structure": "a calculated one from the Open Quantum Materials Database"}, "ground_state": {"method": "r²SCAN", "program": "our DFT code", "energy_above_hull_meV_per_atom": 51, "magnetic_order": "none"}, "notes_on_the_results": {"notes": ["Charges from +3 to −1 were calculated, in a supercell of 96 atoms whose images lie 9.9 Å apart. There, at one mean-value k-point, away from Γ, VASP relaxed 19 defect structures with PBEsol, and then, with r²SCAN, the best at each charge that the defect held. A relaxation stops, often at its first step in the second functional, once it is predicted to gain under 4 meV more in the first or 8 meV in the second, and that gain is counted. One that runs out of steps may have up to 50 meV left. The size correction (after Kumagai and Oba) uses a static permittivity of 8.7 to 9.1 by axis. Of two sites it is on the one that is lowest at a charge of −1, by 0.31 eV in PBEsol. Its other charges were started only there, and on another site its levels may differ.", "VASP then ran HSE06 on two of the defect's structures and on the perfect cell, with the atoms held. Those are the states that were stable in r²SCAN or might become so, and the hybrid hasn't tested any other charge. The valence-band top is the perfect cell's highest level, moved by r²SCAN's step from its k-point to the true top, and the gap of 4.8 eV is HSE06's by our DFT code.", "As the Fermi level rises through the gap, the defect's charge goes from 0 to −1. (0/−1) lies 0.65 eV above the valence-band top and 4.13 eV below the conduction-band bottom. No positive state was found to be stable in the gap (but no starting structure put a second hole into the first one's distortion).", "Counting from the valence-band top, the study from r²SCAN's energies, in the same gap, has (0/−1) at 0.89 eV. That study's energy at a charge of 0 isn't plain r²SCAN's, whose self-interaction tends to spread a carrier. The trapped hole's energy is taken from its orbital, as calculated in the same structure without that carrier.", "At a charge of −1, it has 4 N at 1.86 Å, where Si had 4 N at 1.76 Å. At a charge of 0, with one unpaired electron and 42% of the atoms' spin on one N, it has 4 N at 1.85 to 1.93 Å, where Si had 4 N at 1.76 Å.", "With self-interaction taken out, the study in r²SCAN traps a hole 0.89 eV from the valence-band top, at a charge of 0. Methods can differ by half an eV or more on such a carrier, even on one structure.", "HSE06 often makes so wide a gap too narrow, by a few tenths of an eV or, in the widest, by over 2 eV, so levels may lie further from one edge or both than is given, and one just inside the true gap may be missed."]}, "run_times": {"this_property": ["Our DFT code, r²SCAN single point (8 atoms, 128 k-points): 6 s on 4 vCPUs (Intel Xeon Platinum 8259CL).", "Our DFT code, HSE06 single point with band energies (8 atoms, 75 k-points, bands at 3 k-points): 19 s on 16 vCPUs (AMD EPYC).", "Our DFT code, r²SCAN single point with band energies (8 atoms, 245 k-points, bands at 4 k-points): 7 s on 4 vCPUs (AMD EPYC).", "Our DFT code, r²SCAN DFPT Γ-point phonons, permittivity and Born charges with their ground state (8 atoms, 128 k-points, further k-points of its own for the field's response): 12 s on 16 vCPUs (AMD EPYC).", "pydefect, finite-size charge corrections, 25 runs: 2 to 4 s each on 4 vCPUs, summing to 59 s.", "Its runs, timed or not, include those on the perfect crystal, and the semilocal search for the defect's structures."]}}